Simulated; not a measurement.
{"formula": "MgIn4Sn4", "space_group": "I4/mmm", "property": "electric field gradients and quadrupole couplings", "method": {"name": "r²SCAN", "program": "dft", "known_error": "In our tests on 74 crystals, 83 quadrupole couplings of various elements lay typically 10% from the measured ones, and within 25% four times in five, though small ones can be far off."}, "notes": ["The gradients are for atoms at rest. Vzz is the tensor's principal value of largest size. A coupling is the size of eQVzz/h, for the isotope's tabulated quadrupole moment Q (Stone, IAEA, INDC(NDS)-0833, 2021).", "Spin–orbit coupling is left out, which can move the gradients at and beside In and Sn. In our tests it moved some heavy elements' by next to nothing, and Bi's in Bi₂Se₃ by over half.", "The remaining notes are on the crystal's structure and ground state.", "r²SCAN puts grey tin, the reference for Sn, about 0.1 eV per atom too far below white tin, the metal (against the real difference in Mehl et al., arXiv:2010.07168). So a metal's formation energy can be about 0.1 eV too high for each Sn atom, as our fit to measured intermetallics also finds, with a wide scatter. That changes its energy above the hull only where elemental Sn is a competing phase."], "caution": "Some of these results are doubtful; see the notes after them.", "values": {"sites": {"Mg": {"Vzz_1e21_V_per_m2": -0.39, "asymmetry": 0.0, "isotope": "25Mg", "quadrupole_coupling_size_MHz": 1.87, "highest_NQR_line_MHz": 0.562}, "In": {"Vzz_1e21_V_per_m2": 2.47, "asymmetry": 0.5, "Vzz_axis": "at right angles to c (towards a neighbouring Sn)", "isotope": "115In", "quadrupole_coupling_size_MHz": 46.1, "highest_NQR_line_MHz": 7.53}, "Sn": {"Vzz_1e21_V_per_m2": -4.66, "asymmetry": 0.14}}}, "structure": {"cell": {"a": 10.344, "c": 4.401}, "sites": [["Mg", "2a", 0, 0, 0], ["In", "8i", 0.3296, 0, 0], ["Sn", "8h", 0.341, 0.341, 0]], "relaxed_in": "r²SCAN", "starting_structure": "a calculated one from the Alexandria database"}, "ground_state": {"method": "r²SCAN", "program": "dft", "energy_above_hull_meV_per_atom": 118, "magnetic_order": "none"}, "notes_on_the_results": {"notes": ["By Löwdin's projections, In's p orbital along the axis of Vzz holds 0.55 electrons, and the two across it 0.60 each on average. These counts move charge from anions to cations, so they compare only between sites with like neighbours, and to about 0.03 electron. In our tests an imbalance of under 0.2 electron followed the gradient poorly.", "At Mg and Sn, a coarser mesh of k-points may change the gradient by up to a quarter, or by 0.04 × 10²¹ V/m² where it is small."]}, "run_times": {"this_property": ["r²SCAN single point with electric field gradients, 2 runs (9 atoms): 10 s (1,029 k-points) and 18 s (2,187 k-points) on 16 vCPUs (AMD EPYC).", "r²SCAN single point (9 atoms, 375 k-points): 22 s on 4 vCPUs (AMD EPYC).", "Together these used 8.9 vCPU-minutes."]}}